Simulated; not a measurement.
{"formula": "Ba2Po3", "space_group": "P-1", "property": "relaxed structure and formation energy", "method": {"name": "r²SCAN+rVV10", "program": "our DFT code", "known_error": "On compounds with a large volume per atom in our tests, it missed measured formation enthalpies by 0.06 eV per atom and volumes by 1.7% on average."}, "notes": ["The values with spin–orbit coupling rest on a further run, with no atom moved. All the others leave it out. In our tests on six compounds, our DFT code and VASP differed by 0.01 eV per atom on average in the coupling's effect on the formation energy.", "The hull is built from a list of measured and predicted phases of these elements, in the same method. Most of those were relaxed by a learned potential and then loosely by DFT, which in a few left the potential's cell as it was.", "Without spin–orbit coupling, which lowers free atoms of Tl, Pb, Bi and Po, the cohesive energy is too high.", "The density takes Po's mass number as 209.", "A label such as Po1 counts that element's sites, in the structure's order.", "Nearly all the compounds of Po from which the hull is built are copies of like elements' compounds, so a missing competing phase is likelier than usual.", "Polonium has no stable isotope, so this crystal is radioactive.", "Its two gaps alone don't show whether spin–orbit coupling has inverted the bands.", "Without spin–orbit coupling, the gap in r²SCAN+rVV10 of a compound of Pb, Bi or Po can be far wider than the real one, as it is in PbTe and Bi₂Te₃.", "With spin–orbit coupling a gap in r²SCAN+rVV10 is usually too narrow, unless the bands are inverted, so it needn't be nearer the real one than the gap without."], "caution": "Some of these results are doubtful; see the notes after them.", "values": {"formation_energy_eV_per_atom": -1.425, "energy_above_hull_meV_per_atom": 73, "cohesive_energy_eV_per_atom": 3.78, "band_gap_eV": 0.7, "gap_is_direct": false, "least_direct_gap_eV": 0.77, "density_g_per_cm3": 6.77, "volume_Å3_per_atom": 44.24, "magnetic_order": "none", "formation_energy_with_spin_orbit_eV_per_atom": -1.332, "band_gap_with_spin_orbit_eV": 0.56, "least_direct_gap_with_spin_orbit_eV": 0.65, "dimensions_of_bonding": 3, "is_polar": false, "nearest_neighbours_Å": {"Po–Po": 3.23, "Ba–Po": 3.55}, "neighbours": {"Ba": "8 Po (7 at 3.55 to 3.75 and 1 at 4.27 Å)", "Po1": "2 Po at 3.23 Å (180° apart) and 6 Ba (2 at 3.58, 2 at 3.74 and 2 at 4.27 Å)", "Po2": "1 Po at 3.23 Å and 5 Ba at 3.55 to 3.75 Å"}, "lowest_mixture_of_other_formulas": [{"formula": "BaPo", "space_group": "Fm-3m", "share_of_atoms": 0.6, "formation_energy_eV_per_atom": -1.865, "structure_is_by_analogy": true}, {"formula": "BaPo3", "space_group": "P4/mbm", "share_of_atoms": 0.4, "formation_energy_eV_per_atom": -0.947, "structure_is_by_analogy": true}], "energy_above_that_mixture_meV_per_atom": 73}, "structure": {"cell": {"a": 5.515, "b": 5.965, "c": 7.288, "alpha": 81.27, "beta": 77.14, "gamma": 71.84}, "sites": [["Ba", "2i", 0.3164, 0.2902, 0.2271], ["Po", "1a", 0, 0, 0], ["Po", "2i", 0.3237, 0.3169, 0.7093]], "relaxed_in": "r²SCAN+rVV10", "before_relaxation": {"source": "a guess, made by putting other elements into another crystal's structure, with its cell estimated from like compounds, by learned potentials and a fit to DFT's volumes", "space_group": "P-1", "cell": {"a": 5.625, "b": 6.003, "c": 7.289, "alpha": 83.18, "beta": 78.8, "gamma": 71.37}, "sites": [["Ba", "2i", 0.3259, 0.3, 0.2268], ["Po", "1a", 0, 0, 0], ["Po", "2i", 0.3096, 0.3108, 0.7172]]}}, "notes_on_the_results": {"notes": ["DFT reaches this structure both by itself and after a learned potential has taken the relaxation's first steps. No distortion of lower symmetry was looked for, except any that an order of spins or orbitals brings, so the crystal may be unstable against one.", "With a gap as narrow as this crystal's, r²SCAN+rVV10 can put the wrong valley lowest, as it does in Ge.", "The formation energy is relative to bcc Ba and simple cubic Po.", "Another structure of this formula, one built by analogy with a form of Sr₂Bi₃, in space group Pnna, lies 2 meV per atom below the crystal, which counts as a tie, and its volume is about 4% smaller.", "The relaxed crystal is itself among the listed phases, one built by analogy with a form of Ba₂Te₃.", "No moments survive from a start with parallel spins.", "The band gap is indirect, from a point near k = (0.46, 0.01, 0.09) to a point near k = (0.13, 0.16, −0.18). The least direct gap lies at the zone-boundary point k = (0.5, 0, 0). Here k is in the reciprocal axes of the conventional cell."]}, "run_times": {"relaxation_and_ground_state": ["The learned potential PET-MAD, first guess at the structure, which DFT may not use (5 atoms): 14 s on 4 vCPUs (Intel Xeon).", "Our DFT code, r²SCAN+rVV10 single point, 3 runs (5 atoms): from 13 s (60 k-points) to 23 s (48 k-points, spin-polarised) on 4 vCPUs (AMD EPYC), summing to 58 s.", "Our DFT code, r²SCAN+rVV10 relaxation, unconverged (5 atoms, 90 k-points, 31 steps): 2.0 min on 16 vCPUs (AMD EPYC).", "Our DFT code, r²SCAN+rVV10 relaxation, 3 runs (5 atoms): from 12 s (48 k-points, 4 steps) to 1.9 min (196 k-points, 14 steps) on 16 vCPUs (AMD EPYC), summing to 2.4 min.", "Our DFT code, r²SCAN+rVV10 single point with band energies, 3 runs (5 atoms, 120 k-points): from 6 s (bands at 77 k-points) to 10 s (bands at 300 k-points) on 16 vCPUs (AMD EPYC), summing to 22 s.", "Our DFT code, r²SCAN+rVV10 single point with band energies, 2 runs (5 atoms, 120 k-points): 16 s (bands at 15 k-points) and 21 s (bands at 30 k-points) on 4 vCPUs (AMD EPYC).", "Our DFT code, r²SCAN+rVV10+SOC single point with band energies, 2 runs (5 atoms, 60 k-points): 22 s (bands at 16 k-points) and 4.6 min (with a search for the band edges over many further k-points) on 16 vCPUs (AMD EPYC).", "Together these used 2.7 vCPU-hours."]}}